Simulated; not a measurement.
{"formula": "Ni5PdZn6", "space_group": "Cmmm", "property": "optical response and colour of a metal", "method": {"name": "r²SCAN", "program": "dft", "known_error": "In our tests on 21 metals, its reflectance near 633 nm missed the measured one by 4 percentage points in the median, but by 19 to 28 in copper, TiN and AuAl₂, and in an earlier test by 38 in VN."}, "notes": ["The spectrum is that of independent particles, without local fields or spin–orbit coupling. The free electrons' damping isn't calculated, but taken as 0.1 eV. The transitions between bands are smeared by 0.1 eV, and their lifetimes, which would smooth peaks and dips, are left out.", "A reflectance is a flat surface's at normal incidence, and the colour is that of its mirror reflection in daylight. They and ε are means over polarisations. The film is free-standing and has that mean ε, and the sunlight is AM1.5G. The sphere is far smaller than the wavelength, and a value for a range is a mean over photon energy.", "The lowest plasmon is taken as the first energy at which ε₁ rises through zero with an ε₂ under 2, or under 5 if that zero is sharp. The strongest peak of energy loss can lie far higher. Over 8 eV ε₁ often grazes zero, so the plasmon can be many eV wide, and another zero could have counted. Its energy hasn't been tested against measurement."], "values": {"unscreened_plasma_energy_of_free_electrons_eV": 6.36, "least_unscreened_plasma_energy_over_polarisations_eV": 5.43, "polarisation_of_plasmon_and_onset": "along c", "lowest_plasmon_eV": 12.35, "interband_onset_eV": null, "reflectance_percent": {"450 nm": 45, "550 nm": 58, "633 nm": 61, "650 nm": 61}, "permittivity_at_633_nm": {"ε1": -7.2, "ε2": 15}, "interband_ε2": {"0.5 eV": 16, "0.75 eV": 19, "1 eV": 22, "1.25 eV": 21, "1.5 eV": 19, "2 eV": 14, "3 eV": 8.3, "5 eV": 7.2}, "plasmonic_quality_−ε1/ε2_at_633_nm": 0.49, "colour_CIELAB": {"L*": 80, "a*": -1, "b*": 12, "C*": 12}, "sunlight_absorbed_by_an_opaque_piece_percent": 37, "daylight_through_a_10_nm_film_percent": 33, "width_of_hyperbolic_range_eV": 0.0, "absorption_of_a_small_sphere_in_water_um2_per_um3": {"400 to 700 nm": 24, "700 to 1350 nm": 5.3}, "mean_interband_ε2_from_800_to_2500_nm": 20}, "structure": {"cell": {"a": 3.848, "b": 11.57, "c": 6.463}, "sites": [["Ni", "2a", 0, 0, 0], ["Ni", "4i", 0, 0.3337, 0], ["Ni", "4j", 0, 0.3298, 0.5], ["Pd", "2d", 0, 0, 0.5], ["Zn", "4l", 0, 0.5, 0.2401], ["Zn", "8n", 0, 0.1696, 0.2445]], "relaxed_in": "r²SCAN", "starting_structure": "a calculated one from the Alexandria database"}, "ground_state": {"method": "r²SCAN", "program": "dft", "energy_above_hull_meV_per_atom": 17, "magnetic_order": "none"}, "notes_on_the_results": {"notes": ["The free electrons' plasma energy is 6.36 eV (5.4 along a, 5.4 along b and 7.9 along c). The plasmon is given for light polarised along c, where the crystal conducts best. With the transitions between bands, the lowest plasmon lies at 12.35 eV, where that polarisation's ε₁ rises through zero and ε₂, with the free electrons' part, is 1.7.", "Up to 8 eV, the mean ε₂ of the transitions between bands has local peaks of 22 at 1.1 eV and 11 at 3.9 eV. For light polarised along c, the ε₂ of the transitions between bands is already over 1 at 0.3 eV, the lowest energy that is looked at, so no onset is given. A clear window, in which it stays under 1 just above the plasmon, is looked for only where the plasmon lies under 5 eV.", "At 633 nm, by axis, ε is −5.3 + 15i along a, −5.4 + 16i along b and −11 + 13i along c. Depending on the polarisation, it reflects 57% along a, 58% along b and 67% along c, a contrast of 10 points.", "The absorption of a small sphere of it in water has no strong, clear peak between 0.5 and 5 eV, but rises to 72 μm² per μm³ by 5 eV. The sphere's plasmon needs ε₁ near −3.5 and a small ε₂.", "From 2.83 eV to 4.56 eV, ε₁ is negative for one polarisation and positive for another. But to count as hyperbolic it has to be larger in size than ε₂ in both, and no such range is 0.05 eV wide. Within that stretch it comes nearest at 4.44 eV, where ε is 1.6 + 11i along a, 1.9 + 10i along b and −2.6 + 7.6i along c."]}, "run_times": {"this_property": ["r²SCAN single point with independent-particle optics (12 atoms, 432 k-points, 216-point k-mesh for the optics, 170 bands, k·p interpolation between the k-points): 4.4 min on 4 vCPUs (AMD EPYC)."]}}